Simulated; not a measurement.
{"material": "amorphous As₂₉Se₄₄Te₂₇", "family": "selector and phase-change alloys", "design": {"base": "Se", "second": "As", "second_percent": 29, "third": "Te", "third_percent": 27, "fourth": null, "fourth_percent": 0}, "nominal_atomic_percent": {"As": 29.0, "Se": 44.0, "Te": 27.0}, "method": "One cell of this glass, which learned potentials quenched from the melt and DFT then relaxed. One cell's values scatter about the glass's. The melts were cooled under a load, which was chosen to bring six trial glasses near their measured densities. So fast a quench leaves more disorder than a real glass has, and the composition may really crystallise or unmix. VASP then calculated the cells in r²SCAN+rVV10 at one k-point, without spin. A cell counts as relaxed if no force is over 0.15 eV/Å. A learned potential proposes how the ions follow a strain or a field, and directions in which it slides are pinned. That can leave one cell's modulus a fifth too high. The moduli are Voigt's averages, an upper bound. Neighbours are counted within 0.4 Å of the sum of their covalent radii but not across four-membered rings, and their means are over the atoms. The mean bond length averages each kind of bond's median. The formation energy is from the elements' crystals and molecules, whose runs had their own cutoff and k-meshes, with no correction. The electrons' responses are plain r²SCAN's. The spectrum is of independent electrons on a finer mesh, with the empty bands raised by HSE06's shift. Tauc's line is fitted where α is 100,000 to 400,000 per cm. The index is at 1550 nm, from that spectrum alone. The index leaves out the defects' absorption, below the Tauc gap or under 0.25 eV in r²SCAN. A nearly gapless cell's index can be a fifth from the others'.", "check_against_measurements": {"summary": "Against measurements on chalcogenide films and glasses, this method's mean error, and its root-mean-square error in a change, were: density 3% low and 4% (32 cases, and 1 with no value); Young's modulus 14% low and 20% (32 cases); index 7% high and 11% (18 cases); dielectric constant κ 4% high and 24% (8 cases, and 2 with no value); Tauc gap 22% low and 29% (27 cases). Over amorphous materials of all sorts, they were 1% high and 2% for 50 bond lengths, and 1% high and 13% for 53 coordination numbers. Between like materials the Tauc gap did no better than predicting no change. There were too few cases to judge dielectric constant κ. No formation energy or thermal conductivity was compared.", "properties": {"density": {"bar": "met", "least_change_taken_as_resolved": "10%"}, "Young's modulus": {"bar": "missed, with an error in a change of 20%, against a bar of 13% and 44% for predicting no change", "least_change_taken_as_resolved": "22%"}, "refractive index": {"bar": "missed, with an error in a change of 11%, against a bar of 3.5% and 22% for predicting no change", "least_change_taken_as_resolved": "13%"}, "mean bond length": {"bar": "missed, with an error in a change of 2.7% among films, against a bar of 2% and 22% for predicting no change", "least_change_taken_as_resolved": "4%"}, "mean coordination number": {"bar": "missed, with an error in a change of 13% (15% among films), against a bar of 10% and 69% for predicting no change", "least_change_taken_as_resolved": "17%"}}, "failed": {"Tauc gap, between like materials": "an error in a change of 29%, against a bar of 9% and 24% for predicting no change"}}, "atoms_in_the_cell": {"As": 30, "Se": 45, "Te": 28}, "density_g_per_cm3": 4.865, "youngs_modulus_gpa": 16.688, "mean_coordination": 2.33, "mean_bond_length_angstrom": 2.522, "formation_energy_ev_per_atom": 0.03, "bulk_modulus_gpa": 13.66, "shear_modulus_gpa": 6.436, "failures": [], "structure_from_the_learned_potential": {"cubic_cell_side_angstrom": 14.717, "positions_angstrom": {"As": [[14.167, 0.012, 1.896], [2.887, 14.028, 12.023], [12.447, 12.509, 3.846], [12.147, 2.181, 5.057], [4.762, 2.096, 0.309], [14.381, 10.882, 6.53], [6.169, 10.847, 13.129], [9.242, 5.819, 5.533], [6.618, 12.051, 3.075], [6.273, 1.571, 3.555], [3.218, 11.129, 7.431], [0.945, 3.208, 5.574], [9.479, 11.81, 5.576], [13.734, 9.565, 2.561], [11.144, 9.892, 12.414], [0.845, 3.632, 1.184], [14.312, 6.986, 0.4], [1.194, 11.12, 13.252], [5.237, 9.324, 1.373], [9.212, 10.133, 10.952], [7.203, 14.237, 13.714], [4.66, 3.572, 6.334], [6.093, 5.815, 8.761], [6.303, 6.539, 3.736], [7.573, 3.19, 10.945], [11.113, 8.619, 4.98], [12.664, 11.544, 11.347], [12.317, 12.779, 13.5], [8.824, 6.593, 11.178], [5.291, 3.873, 10.083]], "Se": [[5.951, 7.341, 0.205], [7.926, 9.18, 12.765], [5.155, 9.903, 6.61], [11.022, 6.813, 6.747], [2.842, 11.591, 2.308], [13.756, 5.069, 1.754], [6.685, 3.455, 4.995], [2.158, 1.182, 10.716], [1.701, 9.601, 6.309], [7.666, 6.62, 1.728], [1.563, 3.437, 7.935], [6.519, 7.165, 10.687], [5.582, 1.12, 12.9], [0.913, 12.713, 11.471], [1.043, 8.309, 1.802], [9.91, 8.164, 9.702], [4.694, 8.325, 3.463], [10.435, 11.4, 14.126], [13.325, 9.845, 8.422], [13.525, 3.985, 12.663], [10.493, 10.037, 6.83], [13.146, 4.121, 5.837], [9.304, 0.305, 12.729], [14.292, 2.002, 3.177], [11.835, 14.141, 2.118], [8.338, 13.441, 2.194], [4.256, 4.226, 14.097], [6.965, 12.707, 11.841], [9.619, 1.263, 8.719], [5.458, 2.237, 8.301], [14.7, 9.227, 12.216], [7.754, 7.72, 5.279], [11.278, 13.386, 5.809], [7.549, 4.292, 13.13], [6.877, 2.617, 1.463], [11.028, 10.786, 3.109], [14.668, 14.67, 6.028], [7.438, 10.185, 1.795], [13.52, 8.429, 4.762], [8.985, 4.749, 9.642], [13.007, 5.37, 9.053], [12.358, 8.258, 1.108], [14.111, 11.69, 0.035], [3.553, 12.975, 5.82], [4.582, 13.291, 9.415]], "Te": [[2.973, 4.851, 2.324], [11.123, 13.131, 9.928], [4.191, 10.211, 11.468], [0.706, 9.004, 9.773], [9.688, 2.472, 6.43], [7.956, 12.772, 7.601], [0.76, 5.814, 8.401], [3.344, 1.74, 5.099], [14.131, 0.943, 14.102], [8.618, 0.314, 4.25], [10.053, 4.203, 13.61], [10.518, 5.822, 3.177], [1.778, 5.591, 4.682], [2.977, 0.14, 8.438], [3.565, 8.064, 13.095], [6.889, 10.403, 8.423], [4.715, 13.094, 1.507], [3.833, 7.199, 8.624], [12.858, 6.115, 11.468], [1.6, 13.054, 4.189], [11.212, 2.409, 10.356], [2.09, 0.29, 14.38], [10.312, 1.639, 14.649], [13.064, 0.355, 10.256], [1.523, 4.214, 13.299], [0.378, 13.145, 7.989], [2.59, 6.366, 11.01], [10.309, 3.098, 3.216]]}}, "structure_relaxed_by_dft": {"cubic_cell_side_angstrom": 14.736, "positions_angstrom": {"As": [[14.293, 14.512, 1.589], [2.936, 13.801, 11.935], [12.329, 12.634, 3.735], [12.289, 2.167, 5.023], [4.638, 2.085, 0.384], [14.454, 10.683, 6.486], [6.147, 10.884, 13.142], [9.322, 5.877, 5.719], [6.531, 12.089, 3.129], [6.365, 1.932, 3.583], [3.151, 11.168, 7.439], [1.004, 3.272, 5.41], [9.31, 11.635, 5.606], [13.718, 9.717, 2.699], [11.077, 9.832, 12.454], [0.76, 3.889, 1.17], [14.336, 7.172, 0.511], [1.137, 10.99, 13.286], [5.261, 9.305, 1.374], [9.205, 10.185, 10.96], [7.166, 14.193, 13.799], [4.799, 3.589, 6.375], [6.151, 5.768, 8.645], [6.242, 6.684, 3.987], [7.584, 3.26, 10.85], [11.154, 8.683, 5.235], [12.634, 11.523, 11.445], [12.196, 12.724, 13.591], [8.907, 6.659, 11.024], [5.291, 3.85, 9.981]], "Se": [[6.047, 7.23, 0.417], [7.839, 9.167, 12.691], [5.142, 9.921, 6.758], [11.122, 6.893, 6.913], [2.821, 11.641, 2.281], [13.688, 5.211, 1.854], [6.957, 3.631, 5.164], [2.217, 0.996, 10.682], [1.783, 9.516, 6.243], [7.702, 6.736, 2.048], [1.704, 3.306, 7.739], [6.574, 7.215, 10.501], [5.64, 1.199, 13.055], [0.91, 12.521, 11.439], [1.027, 8.442, 1.912], [9.914, 8.316, 9.562], [4.678, 8.506, 3.554], [10.301, 11.327, 14.165], [13.481, 9.866, 8.542], [13.23, 3.885, 12.821], [10.911, 10.445, 6.914], [13.445, 4.116, 5.695], [9.274, 0.234, 12.884], [0.441, 1.879, 2.544], [11.917, 14.362, 2.048], [8.339, 13.484, 2.364], [3.874, 4.12, 14.135], [6.89, 12.755, 11.862], [9.786, 1.229, 8.691], [5.536, 2.175, 8.218], [14.644, 9.086, 12.236], [7.799, 7.766, 5.549], [10.735, 13.602, 5.5], [7.364, 4.509, 12.92], [6.462, 3.227, 1.563], [11.031, 10.852, 3.032], [14.529, 14.591, 6.096], [7.424, 10.279, 1.822], [13.537, 8.457, 4.849], [9.022, 4.785, 9.502], [13.138, 4.978, 9.088], [12.356, 8.41, 1.215], [14.056, 11.618, 0.051], [3.486, 12.992, 5.786], [4.574, 13.141, 9.138]], "Te": [[2.969, 4.926, 2.168], [11.169, 13.14, 9.966], [4.133, 10.257, 11.558], [0.761, 8.758, 9.863], [10.074, 2.535, 6.478], [7.903, 12.783, 7.576], [0.872, 5.641, 8.522], [3.929, 1.737, 4.685], [14.176, 0.554, 13.81], [8.728, 0.316, 4.369], [9.768, 4.284, 13.707], [10.691, 5.923, 3.405], [1.862, 5.642, 4.655], [2.849, 14.713, 8.345], [3.633, 8.084, 13.195], [6.862, 10.455, 8.561], [4.678, 13.206, 1.559], [3.862, 7.151, 8.692], [12.774, 5.94, 11.383], [1.534, 13.021, 4.152], [11.162, 2.361, 10.526], [2.155, 0.172, 14.221], [9.945, 1.745, 0.084], [13.086, 0.392, 10.372], [1.174, 3.975, 13.226], [0.322, 13.078, 8.007], [2.678, 6.382, 11.118], [10.493, 3.229, 3.237]]}}, "run_times": ["melt and quench on a learned NEP in LAMMPS, and an anneal on PET-MAD-S 1.6, 6 runs (97 to 103 atoms): 964 to 1,048 s each on 4 vCPUs (AMD EPYC).", "r²SCAN+rVV10 relaxation in VASP, 6 runs (97 to 103 atoms): 1,009 to 3,220 s each on 16 vCPUs (AMD EPYC).", "r²SCAN response to a field in VASP, 2 runs (97 to 103 atoms): 2,682 to 3,964 s each on 16 vCPUs (AMD EPYC).", "r²SCAN+rVV10 force constants in VASP, 2 runs (97 to 103 atoms): 658 to 696 s each on 16 vCPUs (AMD EPYC).", "r²SCAN+rVV10 elastic constants in VASP, 6 runs (97 to 103 atoms): 920 to 1,542 s each on 16 vCPUs (AMD EPYC, Intel Xeon).", "HSE06 levels in VASP, 4 runs (97 to 103 atoms): 161 to 224 s each on 16 vCPUs (AMD EPYC, Intel Xeon).", "r²SCAN optical spectrum in VASP, 4 runs (97 to 103 atoms): 492 to 1,169 s each on 16 vCPUs (AMD EPYC).", "r²SCAN response to a field in VASP, with no result, 2 runs: 104 to 169 s each on 16 vCPUs (AMD EPYC)."]}